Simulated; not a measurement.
{"formula": "Nb2O5", "space_group": "P2_12_12_1", "property": "Bader charges", "method": {"name": "r²SCAN, with Bader's analysis of the density", "program": "our DFT code", "known_error": "In our tests on over 100 crystals, our DFT code's and VASP's mean charges of an element differed by 0.01 e in the median, and by about 0.3 e at most, in perchlorates, where our DFT code's match a calculation with all the electrons."}, "notes": ["Sites are numbered by element in the order of the structure's list, and are given only where an element's atoms differ by 0.05 e or more.", "A Bader charge is not an oxidation state: in a salt it's usually smaller, and in an alloy it also counts how the atoms share the space.", "Our own script averages the atoms' charges, and gives any maximum of the density on a bond between two like atoms of a non-metal or metalloid to those atoms.", "The remaining notes are on the crystal's structure and ground state.", "In a wide-gap oxide of Ti, V, Nb, Ta, Mo or W, the gap in r²SCAN is typically 0 to 15% below the measured edge of absorption, by our tests."], "caution": "The crystal's structure or ground state is in some doubt; see the notes after the results.", "values": {"mean_charges_e": {"Nb": 2.86, "O": -1.14}, "charges_of_unlike_sites_e": {"Nb1": 2.83, "Nb2": 2.9, "O1": -1.12, "O2": -1.15, "O3": -1.11, "O4": -1.1, "O5": -1.25}, "mean_basin_volumes_Å3": {"Nb": 9.9, "O": 15.9}}, "structure": {"cell": {"a": 5.068, "b": 7.406, "c": 10.91}, "sites": [["Nb", "4a", 0.0796, 0.052, 0.2429], ["Nb", "4a", 0.1646, 0.5891, 0.9549], ["O", "4a", 0.0141, -0.0144, 0.4144], ["O", "4a", 0.0583, 0.3087, 0.5464], ["O", "4a", 0.1034, 0.0108, 0.6849], ["O", "4a", 0.1373, 0.6142, 0.3907], ["O", "4a", 0.1161, 0.3027, 0.2927]], "relaxed_in": "r²SCAN", "starting_structure": "a calculated one from the Materials Project"}, "ground_state": {"method": "r²SCAN", "program": "our DFT code", "energy_above_hull_meV_per_atom": 66, "magnetic_order": "none"}, "notes_on_the_results": {"notes": ["The basins leave out 3% of the cell, where the density is under 0.001 electrons per bohr³.", "The remaining notes are on the crystal's structure and ground state.", "The crystal's relaxation moved far from the starting structure.", "The crystal lies 66 meV per atom above another structure of this formula, a measured one (COD 1528678) in space group C2/c."]}, "run_times": {"this_property": ["Our DFT code, r²SCAN single point with Bader charges (28 atoms, 108 k-points): 20 s on 16 vCPUs (AMD EPYC)."]}}